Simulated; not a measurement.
{"material": "amorphous SiO₂/largely crystalline HfO₂ with an oxide layer of 75% Sr and 25% Li", "family": "dipole layers between amorphous silica and largely crystalline hafnia", "design": {"dopant": "Sr", "codopant": "Li", "share": 25}, "added_cations_1e14_per_cm2": {"Li": 1.81, "Sr": 5.44}, "method": "Learned potentials made this structure. NEP89 quenched the two films, and PET-MAD relaxed them, and then, with every mass set to 25 u, melted the middle of the stack at 5000 K, held it at 3200 K for 4.5 ps, cooled it to 1400 K in 9 ps and then to 100 K, and relaxed it. r²SCAN at 500 eV (PAW, Γ point, dipole correction) then relaxed it for up to 12 steps, towards 0.12 eV/Å. Atoms tagged 0 stayed where the potentials put them, and those tagged 2 moved as one body. The undoped stacks' and crystalline oxides' values were calculated beforehand in the DFT code, with the same PAW files. A threshold shift is the vacuum step of a blank, which is the same stack with a layer of HfO₂, less this stack's.", "check_against_measurements": "This method missed its check: for six elements, differences between mean shifts were 0.32 V off, where 0.25 was allowed and predicting no change gives 0.44. That supports a large change's direction, and not its size. The other quantities are unchecked. No measured shift was compared for Li. Measured with Sr alone, in other stacks: the most negative of five caps of unknown dose (Kirsch et al., Applied Physics Letters, 2008), whose shifts were 0.25 to 0.6 V in size (Sivasubramani et al., VLSI Symposium 2007).", "limits": "There is no silicon channel, gate metal or fixed charge, and the layer was put at the interface by hand. The potentials have no explicit long-range electrostatics. PET-MAD's energies favour large dipoles more than r²SCAN's do, so it probably exaggerates differences between layers. The slab's free faces can set its gap. The melt's height is fixed by an assumed volume for each oxide, which the added thickness mostly repeats.", "note": "This is one small glass. Its step scatters from glass to glass by 0.6 to 1.2 V, depending on the layer, so only the mean of many is a prediction. A state's shares are as the DFT code divides it among the atoms, and another division would give other shares.", "zero_of_the_shifts": "The blank only adds HfO₂ to HfO₂, which should shift nothing, yet its vacuum step lies 0.26 ± 0.05 V from that of the stack with no layer, for an unknown cause. So the zero of these shifts is unsure by about that much, and those from the blank were mostly more negative than the measured ones.", "threshold_shift_of_all_cells_V": {"mean": -1.219, "standard_error": 0.075, "cells": 128, "mean_from_the_stack_with_no_layer": -0.954}, "r2SCAN": {"vacuum_step_hafnia_less_silica_eV": -0.231, "slab_gap_eV": 4.056, "highest_filled_state_shares": {"Si": 0.0, "O": 0.94, "Hf": 0.03, "Li": 0.0, "Sr": 0.03}, "lowest_empty_state_shares": {"Si": 0.29, "O": 0.64, "Hf": 0.01, "Li": 0.01, "Sr": 0.06}, "threshold_shift_V": -1.174, "largest_force_left_eV_per_angstrom": 0.087, "dopants": {"Li": {"effective_coordination_number": 3.29, "oxygen_bond_angstrom": 1.978, "share_of_its_oxygens_on_Si": 0.29, "share_of_its_oxygens_on_Hf": 0.71}, "Sr": {"effective_coordination_number": 5.13, "oxygen_bond_angstrom": 2.52, "share_of_its_oxygens_on_Si": 0.52, "share_of_its_oxygens_on_Hf": 0.56}}, "Si_O_Si_bridges": 44, "oxygens_on_one_Si": 8, "O_O_bonds": 0}, "structure_from_the_learned_potentials": {"cell_angstrom": [10.5, 10.5, 28.0], "elements": "Si O Si O O Si Si O Si O O O O Si O Si O O O O Si O Si O O Si Si Si O O O O Si O O Si O O O Si O O O Si O Si O O O O O O O Si Si O O O O O O O Si Si Si O Si O O Si O O O Hf O O O Hf Hf O Hf O O O O O O O O O O Hf O O O Hf O O O Hf O O O O O Hf O O O Hf O Hf O Hf Hf O Hf O O O O O Hf Hf O Hf Hf O O O Hf O Hf Hf O O Hf O O O Hf O Hf Hf Li O O Sr Sr Sr O Sr O O Sr O Sr O Li", "tags": "000011000110111111111010000111101010110101001101010011001110000000001100122111212212122122211111112122112221221221221211122211112212211221222111111111111111111", "positions_angstrom": [[4.75, 7.036, 8.45], [2.42, 5.132, 5.704], [0.911, 1.338, 5.969], [9.968, 1.146, 5.2], [8.705, 0.737, 11.805], [7.386, 5.708, 9.138], [4.015, 5.354, 6.081], [6.361, 6.863, 8.66], [9.177, 10.267, 5.633], [10.283, 8.073, 9.701], [6.218, 10.371, 11.903], [8.077, 5.046, 7.802], [1.101, 4.423, 12.793], [3.564, 9.491, 9.64], [6.425, 4.729, 10.018], [2.167, 10.027, 12.42], [2.324, 4.048, 10.398], [9.141, 7.919, 12.288], [4.473, 0.277, 9.06], [2.156, 8.951, 8.993], [1.451, 4.698, 9.18], [4.184, 5.686, 7.69], [3.328, 7.707, 13.793], [8.884, 2.545, 7.914], [4.571, 6.675, 5.293], [6.017, 2.934, 6.056], [1.333, 4.062, 6.297], [7.419, 0.119, 10.908], [2.061, 8.509, 13.087], [7.923, 9.14, 10.331], [4.72, 8.458, 13.722], [9.097, 10.41, 7.273], [0.954, 3.833, 11.343], [2.568, 8.235, 5.312], [3.211, 9.944, 11.167], [8.727, 3.839, 6.941], [0.604, 10.217, 11.871], [6.988, 1.079, 9.613], [7.56, 3.459, 5.852], [9.008, 7.92, 10.701], [10.188, 4.301, 6.304], [6.987, 2.957, 11.859], [1.618, 2.688, 5.463], [0.97, 7.788, 8.665], [1.56, 6.29, 8.846], [10.219, 0.893, 11.208], [4.386, 8.223, 7.389], [0.388, 2.298, 11.587], [6.209, 0.022, 7.308], [9.954, 0.691, 9.647], [0.701, 8.116, 7.13], [10.209, 9.089, 5.112], [0.046, 4.438, 10.04], [4.368, 4.952, 13.071], [6.171, 10.5, 5.678], [0.667, 1.459, 7.568], [8.318, 6.504, 10.195], [3.453, 6.291, 12.936], [4.364, 7.956, 9.805], [5.818, 1.536, 5.217], [7.659, 10.104, 5.102], [1.819, 3.884, 7.819], [4.148, 8.184, 5.767], [5.887, 1.155, 8.418], [1.2, 8.951, 5.826], [4.926, 4.071, 5.664], [9.696, 1.158, 8.158], [5.078, 9.391, 5.177], [4.476, 3.829, 11.856], [6.086, 4.176, 11.515], [1.77, 10.483, 5.838], [5.759, 2.565, 7.627], [4.091, 6.535, 18.127], [4.416, 2.426, 22.473], [0.416, 9.43, 20.885], [6.831, 4.066, 19.315], [5.771, 1.894, 14.172], [5.631, 9.592, 18.743], [7.082, 7.676, 21.37], [2.46, 0.624, 13.512], [4.419, 5.925, 22.472], [3.273, 0.677, 22.895], [9.19, 6.705, 15.99], [5.715, 7.675, 22.843], [1.517, 6.047, 17.112], [0.418, 5.928, 20.885], [5.667, 9.429, 20.887], [9.649, 4.566, 18.33], [0.463, 4.176, 22.84], [8.192, 2.426, 21.082], [8.195, 5.927, 21.08], [5.287, 3.024, 15.636], [6.639, 7.727, 19.175], [9.638, 0.714, 18.754], [7.141, 5.981, 17.304], [5.793, 5.733, 18.695], [6.353, 1.692, 16.955], [1.617, 0.588, 19.279], [8.523, 4.177, 22.893], [0.468, 5.943, 18.8], [5.664, 2.428, 20.886], [3.275, 7.677, 22.894], [3.736, 1.619, 16.073], [1.684, 7.773, 19.18], [0.413, 2.425, 20.882], [9.668, 2.425, 22.469], [3.272, 4.177, 22.898], [9.95, 4.038, 15.106], [5.714, 4.176, 22.842], [9.671, 9.426, 22.473], [6.934, 0.63, 19.213], [9.667, 5.925, 22.47], [0.466, 0.678, 22.842], [8.649, 4.56, 16.471], [1.831, 4.177, 21.369], [2.945, 9.428, 21.083], [2.79, 0.667, 17.581], [5.667, 5.926, 20.885], [4.121, 9.331, 17.398], [9.432, 9.378, 17.017], [1.566, 4.202, 19.254], [8.525, 0.678, 22.897], [4.418, 9.427, 22.472], [7.081, 0.677, 21.371], [4.783, 3.905, 17.756], [0.225, 9.49, 18.702], [8.209, 7.744, 17.445], [8.409, 0.492, 15.14], [2.942, 2.428, 21.084], [2.945, 5.926, 21.083], [5.737, 2.39, 18.756], [5.715, 0.678, 22.844], [1.831, 0.676, 21.368], [2.734, 7.715, 17.305], [7.048, 3.974, 15.47], [8.193, 9.427, 21.089], [1.833, 7.677, 21.369], [4.351, 0.894, 18.887], [8.524, 7.674, 22.896], [0.465, 7.678, 22.841], [7.08, 4.177, 21.369], [9.603, 7.594, 18.863], [8.236, 0.658, 17.113], [0.075, 2.575, 18.591], [5.504, 1.63, 12.373], [8.964, 2.552, 17.208], [1.366, 2.159, 17.168], [5.366, 10.286, 15.132], [0.65, 5.984, 14.587], [8.197, 2.519, 13.83], [6.868, 9.367, 17.13], [9.717, 9.255, 14.291], [5.949, 5.461, 12.644], [4.02, 4.256, 14.484], [6.041, 7.912, 11.822], [1.583, 9.52, 17.148], [1.809, 2.62, 14.668], [2.783, 7.417, 15.278], [2.984, 4.686, 17.94]]}, "structure_after_r2SCAN": {"cell_angstrom": [10.5, 10.5, 28.0], "elements": "Si O Si O O Si Si O Si O O O O Si O Si O O O O Si O Si O O Si Si Si O O O O Si O O Si O O O Si O O O Si O Si O O O O O O O Si Si O O O O O O O Si Si Si O Si O O Si O O O Hf O O O Hf Hf O Hf O O O O O O O O O O Hf O O O Hf O O O Hf O O O O O Hf O O O Hf O Hf O Hf Hf O Hf O O O O O Hf Hf O Hf Hf O O O Hf O Hf Hf O O Hf O O O Hf O Hf Hf Li O O Sr Sr Sr O Sr O O Sr O Sr O Li", "tags": "000011000110111111111010000111101010110101001101010011001110000000001100122111212212122122211111112122112221221221221211122211112212211221222111111111111111111", "positions_angstrom": [[4.75, 7.036, 8.45], [2.42, 5.132, 5.704], [0.911, 1.338, 5.969], [9.968, 1.146, 5.2], [8.717, 0.671, 11.76], [7.381, 5.693, 9.129], [4.015, 5.354, 6.081], [6.361, 6.863, 8.66], [9.177, 10.267, 5.633], [10.274, 8.008, 9.686], [6.218, 10.274, 11.854], [8.077, 5.046, 7.802], [1.246, 4.278, 12.737], [3.564, 9.503, 9.637], [6.417, 4.68, 9.943], [2.107, 9.883, 12.348], [2.384, 3.99, 10.337], [9.195, 7.826, 12.297], [4.467, 0.289, 9.043], [2.149, 8.952, 8.997], [1.484, 4.699, 9.178], [4.184, 5.686, 7.69], [3.323, 7.529, 13.581], [8.884, 2.545, 7.914], [4.571, 6.675, 5.293], [6.017, 2.934, 6.056], [1.333, 4.062, 6.297], [7.431, 0.046, 10.882], [2.07, 8.31, 12.837], [7.956, 9.07, 10.329], [4.696, 8.319, 13.578], [9.097, 10.41, 7.273], [1.033, 3.722, 11.291], [2.568, 8.235, 5.312], [3.21, 9.995, 11.147], [8.727, 3.839, 6.941], [0.581, 10.071, 11.731], [7.004, 1.012, 9.588], [7.56, 3.459, 5.852], [9.033, 7.856, 10.719], [10.188, 4.301, 6.304], [7.083, 2.852, 11.711], [1.618, 2.688, 5.463], [0.97, 7.788, 8.665], [1.582, 6.289, 8.84], [10.228, 0.803, 11.166], [4.386, 8.223, 7.389], [0.462, 2.188, 11.515], [6.209, 0.022, 7.308], [9.944, 0.633, 9.612], [0.701, 8.116, 7.13], [10.209, 9.089, 5.112], [0.098, 4.404, 10.054], [4.4, 4.808, 12.934], [6.171, 10.5, 5.678], [0.667, 1.459, 7.568], [8.298, 6.457, 10.219], [3.524, 6.151, 12.683], [4.355, 7.958, 9.796], [5.818, 1.536, 5.217], [7.659, 10.104, 5.102], [1.819, 3.884, 7.819], [4.148, 8.184, 5.767], [5.887, 1.155, 8.418], [1.2, 8.951, 5.826], [4.926, 4.071, 5.664], [9.696, 1.158, 8.158], [5.078, 9.391, 5.177], [4.553, 3.664, 11.739], [6.154, 4.061, 11.428], [1.77, 10.483, 5.838], [5.759, 2.565, 7.627], [4.112, 6.318, 17.881], [4.443, 2.174, 22.237], [0.443, 9.177, 20.649], [6.844, 3.81, 19.073], [5.74, 1.774, 13.968], [5.614, 9.347, 18.519], [7.109, 7.423, 21.134], [2.232, 0.382, 13.559], [4.446, 5.672, 22.236], [3.3, 0.424, 22.659], [9.195, 6.515, 15.831], [5.742, 7.422, 22.607], [1.52, 5.797, 16.873], [0.445, 5.676, 20.649], [5.694, 9.176, 20.65], [9.651, 4.336, 18.144], [0.49, 3.923, 22.604], [8.219, 2.173, 20.846], [8.222, 5.674, 20.844], [5.269, 2.861, 15.464], [6.657, 7.487, 18.953], [9.659, 0.501, 18.581], [7.151, 5.754, 17.109], [5.794, 5.485, 18.479], [6.362, 1.504, 16.744], [1.659, 0.306, 19.037], [8.55, 3.924, 22.657], [0.477, 5.71, 18.575], [5.691, 2.175, 20.65], [3.302, 7.424, 22.658], [3.764, 1.439, 15.9], [1.711, 7.531, 18.934], [0.44, 2.172, 20.646], [9.695, 2.172, 22.233], [3.299, 3.924, 22.662], [9.917, 3.859, 14.897], [5.741, 3.923, 22.606], [9.698, 9.173, 22.237], [6.94, 0.386, 18.967], [9.694, 5.672, 22.234], [0.493, 0.425, 22.606], [8.645, 4.352, 16.3], [1.858, 3.924, 21.133], [2.972, 9.175, 20.847], [2.803, 0.396, 17.332], [5.694, 5.673, 20.649], [4.104, 9.088, 17.165], [9.405, 9.178, 16.865], [1.585, 3.962, 19.013], [8.552, 0.426, 22.661], [4.445, 9.174, 22.236], [7.108, 0.424, 21.135], [4.765, 3.693, 17.562], [0.242, 9.26, 18.492], [8.192, 7.525, 17.278], [8.325, 0.242, 14.996], [2.969, 2.175, 20.848], [2.972, 5.673, 20.847], [5.705, 2.156, 18.538], [5.742, 0.425, 22.608], [1.858, 0.423, 21.132], [2.734, 7.472, 17.065], [7.039, 3.783, 15.314], [8.22, 9.174, 20.853], [1.86, 7.424, 21.132], [4.356, 0.629, 18.653], [8.551, 7.421, 22.66], [0.492, 7.425, 22.605], [7.107, 3.924, 21.132], [9.622, 7.358, 18.662], [8.22, 0.457, 16.992], [0.092, 2.35, 18.38], [5.485, 1.555, 12.195], [8.988, 2.327, 16.983], [1.349, 1.888, 16.953], [5.527, 10.134, 14.921], [0.568, 5.852, 14.398], [8.189, 2.315, 13.74], [6.847, 9.138, 16.922], [9.892, 9.132, 14.368], [5.997, 5.313, 12.568], [4.029, 4.15, 14.35], [6.084, 7.778, 11.754], [1.549, 9.265, 16.877], [1.794, 2.503, 14.581], [2.737, 7.18, 15.03], [2.982, 4.494, 17.709]]}, "run_times": ["melt and quench of 2 cells with the learned potential PET-MAD, 64 runs (159 atoms): 2,457 to 6,247 s each on 4 vCPUs (AMD EPYC, Intel Xeon).", "r²SCAN relaxation, 128 runs (159 atoms): 148 to 805 s each on 16 vCPUs (AMD EPYC, Intel Xeon).", "HSE06 single point, 4 runs (159 atoms): 485 to 818 s each on 16 vCPUs (AMD EPYC, Intel Xeon)."]}